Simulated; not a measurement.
{"material": "GaN with Sc on 33.3% of the cation sites, as a (0001) film at +1% biaxial strain", "series": ["GaN with n Sc on cation sites, in a cell of 48 formula units, as a film at +1% strain: the number n changes", "GaN with 16 Sc on cation sites, in a cell of 48 formula units, as a film: the strain changes", "GaN with 16 X on cation sites, in a cell of 48 formula units, as a film at +1% strain: the element X changes"], "method": "Plane-wave PAW DFT in our DFT code, with static nuclei, in a neutral periodic cell of 48 formula units, Ga32Sc16N48. Structures were searched with the learned potential PET-MAD, which also proposed the steps, and relaxed on r²SCAN+rVV10's forces at the k-point (¼, ¼, ¼). Values in r²SCAN, PBEsol and LDA are each relaxed again in that functional, on its own lattice, and HSE06's are single points on the r²SCAN+rVV10 structures. Energies, gaps and charges are taken on four k-points that include Γ, after a search for lower electronic states, which also tries spin in the main method, and in the others if the gap is narrow. A gap is between the last filled and the first empty level there, a defect's included. The smooth cutoff is centred at 570 eV, or 510 eV in HSE06. The film is a bulk cell with no surfaces, whose plane is held at this strain from the same composition's stress-free wurtzite phase (positive is tensile). Its height is free. The cations are in one fixed quasi-random arrangement. Coordinations are Hoppe's effective ones, with their weighted bond lengths. The layered structure is the wurtzite's own cell, relaxed with each column's mean buckling held at zero, so it needn't be a minimum. Two cells' levels are lined up by the mean electrostatic potential at their N atoms. There is no vibrational, surface or interface energy.", "known_errors": ["The checks against measurements give mean differences, for r²SCAN+rVV10 unless another method is named. Our marks were set beforehand. A value's is in brackets, and changes between compositions or stresses have to be within 50% of their size, with 80% going the right way.", "The lattice constant a, against AlScN and GaScN films: 0.8% off on 13 values (mark 1%); the changes are 31% off; 9 of 9 go the right way. This met our marks.", "The ratio c/a, against AlScN, AlBN, GaScN and ZnMgO films: 0.9% off on 20 values (mark 1.5%); the changes are 33% off; 12 of 12 go the right way. This met our marks.", "The HSE06 gap, against AlScN, AlBN, AlYN and ZnMgO films: 12% off on 13 values (mark 10%); the changes are 39% off; 7 of 8 go the right way. This missed our marks.", "The dopant's share past which rock salt is lower than wurtzite, against where it first appears in films: 33% off on 4 values (mark 25%). This missed our marks. It's 49% against 35 to 40% in AlScN, 37% against 58% in ZnMgO, and 19% against 30% in AlCrN.", "Other dopants weren't checked, nor the effects of vacancies or strain.", "VASP's r²SCAN+rVV10 differs by 1% on 7 energies (of 339 meV per formula unit on average).", "In undoped crystals, on 33 energies (of 350 meV per formula unit on average), the differences from the RPA are 3% for r²SCAN+rVV10, 5% for r²SCAN, 9% for PBEsol, 6% for LDA and 4% for HSE06.", "A doped cell's stress-free phases are searched twice, the second time harder. So a lower form may remain.", "Another quasi-random arrangement of the dopants changed 36 energies between phases by 5% on average, and 27 meV per formula unit at most."], "energy_over_the_wurtzite_phase_meV_per_formula_unit": {"layered hexagonal (held flat)": {"r²SCAN+rVV10": 265.7, "r²SCAN": 272.6, "PBEsol": 247.2, "LDA": 252.4, "HSE06": 276.3, "methods_agree_on_the_sign": "yes"}}, "lowest_of_these": {"r²SCAN+rVV10": "wurtzite", "r²SCAN": "wurtzite", "PBEsol": "wurtzite", "LDA": "wurtzite", "HSE06": "wurtzite"}, "changes": {"from": "GaN with Sc on 33.3% of the cation sites, as a (0001) film at 0% biaxial strain", "the layered hexagonal (held flat) phase's energy over the wurtzite phase's, in meV per formula unit": {"r²SCAN+rVV10": -54.2, "r²SCAN": -51.9, "PBEsol": -52.9, "LDA": -56.2, "HSE06": -52.9, "methods_agree_on_the_sign": "yes"}, "the wurtzite phase's gap, in eV": {"r²SCAN+rVV10": -0.15, "r²SCAN": -0.15, "PBEsol": -0.15, "LDA": -0.14, "HSE06": -0.16, "methods_agree_on_the_sign": "yes"}, "the wurtzite phase's last filled and first empty levels, in eV": {"HSE06": [0.1, -0.05]}}, "phases": {"wurtzite": {"search": "PET-MAD relaxed 17 starts, of which 17 kept this phase, and r²SCAN+rVV10 refined 1.", "r²SCAN+rVV10": {"a_A": 3.332, "c_A": 5.133, "c_over_a": 1.541, "mean_u": 0.3913, "least_and_most_buckling_of_a_column_A": [0.42, 0.62], "volume_per_cation_site_A3": 24.68, "by_element": {"Ga": {"coordination": 4.0, "bond_A": 1.967, "bader_charge_e": 1.64}, "Sc": {"coordination": 4.0, "bond_A": 2.085, "bader_charge_e": 1.9}, "N": {"coordination": 3.9, "bond_A": 1.998, "bader_charge_e": -1.73}}, "mean_stress_in_the_plane_GPa": 2.8}, "r²SCAN": {"a_A": 3.338, "c_A": 5.152}, "PBEsol": {"a_A": 3.332, "c_A": 5.134}, "LDA": {"a_A": 3.302, "c_A": 5.081}, "gap_eV": {"r²SCAN+rVV10": 2.78, "r²SCAN": 2.79, "PBEsol": 2.34, "LDA": 2.54, "HSE06": 3.58}}, "layered hexagonal (held flat)": {"r²SCAN+rVV10": {"a_A": 3.332, "c_A": 4.755, "c_over_a": 1.427, "mean_u": 0.5, "least_and_most_buckling_of_a_column_A": [0.0, 0.0], "volume_per_cation_site_A3": 22.86, "by_element": {"Ga": {"coordination": 3.3, "bond_A": 1.896, "bader_charge_e": 1.68}, "Sc": {"coordination": 4.2, "bond_A": 2.067, "bader_charge_e": 1.88}, "N": {"coordination": 3.4, "bond_A": 1.942, "bader_charge_e": -1.75}}, "mean_stress_in_the_plane_GPa": -15.0}, "r²SCAN": {"a_A": 3.338, "c_A": 4.792}, "PBEsol": {"a_A": 3.332, "c_A": 4.749}, "LDA": {"a_A": 3.302, "c_A": 4.692}, "gap_eV": {"r²SCAN+rVV10": 2.38, "r²SCAN": 2.36, "PBEsol": 1.93, "LDA": 2.0, "HSE06": 3.14}, "last_filled_and_first_empty_levels'_shifts_from_the_wurtzite_phase_eV": {"HSE06": [0.77, 0.33]}}}, "r²SCAN+rVV10_structure_of_the_wurtzite_phase": {"cell_A": [[9.996, 0.0, 0.0], [0.0, 11.543, 0.0], [0.0, 0.0, 10.267]], "fractional_positions": {"Ga": "0.9991 0.0085 0.0007; 0.1672 0.2446 0.0008; 0.9982 0.1612 0.2522; 0.9942 0.0052 0.5033; 0.1556 0.2538 0.5021; 0.9955 0.1700 0.7523; 0.1649 0.4145 0.7542; 0.9941 0.6694 0.2553; 0.1583 0.9219 0.2547; 0.9929 0.4960 0.5072; 0.9969 0.6687 0.7470; 0.1614 0.9204 0.7504; 0.3331 0.1681 0.2601; 0.5055 0.4087 0.2587; 0.5090 0.2481 0.5033; 0.3390 0.4969 0.0071; 0.5013 0.7476 0.9996; 0.5086 0.9188 0.2558; 0.5105 0.7499 0.5043; 0.5031 0.9131 0.7483; 0.8330 0.2472 0.0017; 0.6688 0.1617 0.2558; 0.6724 0.9980 0.5046; 0.8324 0.2491 0.5033; 0.6735 0.1651 0.7504; 0.8317 0.4144 0.7530; 0.6604 0.4981 0.0004; 0.8360 0.9194 0.2553; 0.6758 0.5013 0.5043; 0.8303 0.7505 0.5048; 0.6724 0.6683 0.7532; 0.8385 0.9209 0.7492", "Sc": "0.1613 0.4115 0.2396; 0.9976 0.4981 0.9856; 0.1610 0.7549 0.0000; 0.1587 0.7527 0.4936; 0.3321 0.9997 0.0049; 0.5002 0.2530 0.9991; 0.3356 0.9985 0.4850; 0.3294 0.1643 0.7368; 0.5047 0.4183 0.7403; 0.3374 0.6710 0.2434; 0.3314 0.4959 0.4885; 0.3335 0.6673 0.7484; 0.6693 0.0001 0.9949; 0.8311 0.4129 0.2464; 0.8339 0.7548 0.9931; 0.6691 0.6679 0.2467", "N": "0.9975 0.0013 0.1921; 0.1655 0.2344 0.1921; 0.9951 0.1673 0.4429; 0.1499 0.4139 0.4415; 0.9993 0.0062 0.6927; 0.1516 0.2552 0.6918; 0.9992 0.1719 0.9428; 0.1782 0.4098 0.9504; 0.9956 0.5109 0.1868; 0.1571 0.7568 0.2074; 0.9852 0.6584 0.4472; 0.1513 0.9257 0.4427; 0.9985 0.4996 0.7033; 0.1576 0.7557 0.6996; 0.9987 0.6675 0.9348; 0.1570 0.9268 0.9412; 0.3354 0.0003 0.2162; 0.5013 0.2443 0.2049; 0.3316 0.1806 0.4546; 0.5157 0.4119 0.4523; 0.3338 0.9873 0.6911; 0.5118 0.2431 0.6943; 0.3283 0.1679 0.9396; 0.4984 0.4241 0.9419; 0.3436 0.4914 0.2047; 0.5045 0.7628 0.1888; 0.3428 0.6738 0.4492; 0.5168 0.9112 0.4452; 0.3226 0.4952 0.6902; 0.5131 0.7506 0.6940; 0.3360 0.6616 0.9581; 0.4988 0.9068 0.9381; 0.6700 0.0003 0.1991; 0.8336 0.2377 0.1921; 0.6701 0.1626 0.4468; 0.8329 0.4130 0.4501; 0.6700 0.9995 0.6969; 0.8331 0.2505 0.6935; 0.6736 0.1707 0.9393; 0.8199 0.4098 0.9451; 0.6568 0.4938 0.1907; 0.8408 0.7590 0.1954; 0.6704 0.6650 0.4491; 0.8352 0.9165 0.4473; 0.6809 0.5077 0.6937; 0.8342 0.7545 0.6977; 0.6607 0.6611 0.9457; 0.8448 0.9260 0.9371"}}, "run_times": ["one phase's search with PET-MAD, and its r²SCAN+rVV10 relaxations in our DFT code (96 atoms): 135 s on 4 vCPUs (AMD EPYC).", "one phase's search with PET-MAD, and its r²SCAN+rVV10 relaxations in our DFT code (96 atoms): 121 s on 8 vCPUs (AMD EPYC).", "one phase's r²SCAN+rVV10 relaxations in our DFT code as a clamped film, with starts and steps from PET-MAD (96 atoms): 144 s on 8 vCPUs (AMD EPYC).", "one route's r²SCAN+rVV10 relaxations and elastic bands in our DFT code, with starts and steps from PET-MAD (96 atoms): 1,418 s on 8 vCPUs (Intel Xeon).", "r²SCAN+rVV10 single points in our DFT code, with a search for lower electronic states and Bader charges (96 atoms): 723 s on 8 vCPUs (Intel Xeon).", "the phases, bands and saddle relaxed again in r²SCAN, in our DFT code, with steps from PET-MAD (96 atoms): 549 s on 8 vCPUs (AMD EPYC).", "r²SCAN single points in our DFT code, with a search for lower electronic states (96 atoms): 293 s on 8 vCPUs (Intel Xeon).", "the phases, bands and saddle relaxed again in PBEsol, in our DFT code, with steps from PET-MAD (96 atoms): 948 s on 8 vCPUs (Intel Xeon).", "PBEsol single points in our DFT code, with a search for lower electronic states (96 atoms): 136 s on 8 vCPUs (Intel Xeon).", "the phases, bands and saddle relaxed again in LDA, in our DFT code, with steps from PET-MAD (96 atoms): 698 s on 8 vCPUs (Intel Xeon).", "LDA single points in our DFT code, with a search for lower electronic states (96 atoms): 99 s on 8 vCPUs (Intel Xeon).", "HSE06 single points in our DFT code, with a search for lower electronic states (96 atoms): 1,848 s on 16 vCPUs (Intel Xeon)."]}